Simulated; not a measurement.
{"series": "Knocking atoms off bare Al(100), then modified (added F: 1 in the cell, or 0.8 per nm²), along the normal", "what_changes": "the kicked atoms", "about": "These values are gathered from the members' own records, and the series may have further members that aren't given here. A pair of members is compared in the methods that have both. The methods disagree on it if two put it in opposite orders, each by more than any stated margin, and it's otherwise too close to tell if one is within that margin. Signs are counted likewise. A percentage is null where the mean size is within the margin. Agreement between methods doesn't show that they're right.", "quantities": [{"quantity": "the least kick that takes it off, in eV", "methods_and_checks": ["Molecular dynamics in r²SCAN in VASP, on few k-points, with each threshold found to within 3%. Where surfaces are compared, each has one site, chosen for its few bonds to the host, and beside a foreign atom if any is. It needn't be the easiest site. A group's atoms all get the same velocity, and the threshold for a recoil of just one of them could be quite different. A sample was searched again in other functionals. Three thresholds in r²SCAN were checked against electron-beam damage. A threshold's largest part is the energy to free an atom, which was checked by 24 elements' cohesive energies, without zero-point or spin–orbit terms. In r²SCAN those are a mean of 0.36 eV (6%) off, and the differences between elements 0.51 eV (25%), of which 94% have the right sign. The three thresholds meet the marks that were set beforehand, but those differences miss theirs, of 20%, so a comparison between elemental solids is rough."], "members": [{"member": "Al from atom 72, with 9 bonds to Al and F", "note": "It probably has to squeeze past another atom.", "r²SCAN": 4.89}, {"member": "AlF from atom 72, with 9 bonds to Al", "r²SCAN": 3.11}, {"member": "F from atom 80, with 2 bonds to Al", "note": "Its own record lists doubts.", "r²SCAN": 5.77}]}, {"quantity": "the frozen removal energy, in eV", "methods_and_checks": ["In VASP, on few k-points. The energy to take the kicked atoms far away with every atom frozen, theirs and the slab's, as single points on the r²SCAN structure. The slab and the free atoms are each neutral, and each the lowest that a few starting spins led to. The other methods start from r²SCAN's electronic states, and only rVV10 has long-range dispersion. Nothing relaxes, so it's more than a desorption energy. It can't be measured."], "members": [{"member": "Al from atom 72, with 9 bonds to Al and F", "r²SCAN": 4.48, "r²SCAN+rVV10": 4.66, "PBEsol": 4.67, "RPBE": 3.75}, {"member": "AlF from atom 72, with 9 bonds to Al", "r²SCAN": 2.81, "r²SCAN+rVV10": 3.02, "PBEsol": 2.83, "RPBE": 1.93}, {"member": "F from atom 80, with 2 bonds to Al", "note": "Its own record lists doubts.", "r²SCAN": 5.24, "r²SCAN+rVV10": 5.29, "PBEsol": 5.51, "RPBE": 4.84}], "agreement": {"margin": 0.1, "all methods": {"on_each_member's_sign": {"agree": 3, "disagree": 0}, "on_each_pair's_order": {"agree": 3, "disagree": 0}}, "r²SCAN+rVV10 against r²SCAN": {"on_each_member's_sign": {"agree": 3, "disagree": 0}, "on_each_pair's_order": {"agree": 3, "disagree": 0}, "mean_difference": 0.147, "mean_absolute_difference_as_percent_of_the_mean_size": 3.5, "mean_absolute_difference_in_changes_between_members_as_percent_of_their_mean_size": 6.6}, "PBEsol against r²SCAN": {"on_each_member's_sign": {"agree": 3, "disagree": 0}, "on_each_pair's_order": {"agree": 3, "disagree": 0}, "mean_difference": 0.16, "mean_absolute_difference_as_percent_of_the_mean_size": 3.8, "mean_absolute_difference_in_changes_between_members_as_percent_of_their_mean_size": 10.3}, "RPBE against r²SCAN": {"on_each_member's_sign": {"agree": 3, "disagree": 0}, "on_each_pair's_order": {"agree": 3, "disagree": 0}, "mean_difference": -0.67, "mean_absolute_difference_as_percent_of_the_mean_size": 16.0, "mean_absolute_difference_in_changes_between_members_as_percent_of_their_mean_size": 19.8}}}]}